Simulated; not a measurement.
{"formula": "CaMg3Zn8", "space_group": "P3m1", "property": "Bader charges", "method": {"name": "r²SCAN, with Bader's analysis of the density", "program": "our DFT code", "known_error": "In our tests on over 100 crystals, our DFT code's and VASP's mean charges of an element differed by 0.01 e in the median, and by about 0.3 e at most, in perchlorates, where our DFT code's match a calculation with all the electrons."}, "notes": ["Sites are numbered by element in the order of the structure's list, and are given only where an element's atoms differ by 0.05 e or more.", "A Bader charge is not an oxidation state: in a salt it's usually smaller, and in an alloy it also counts how the atoms share the space.", "Our own script averages the atoms' charges, and gives any maximum of the density on a bond between two like atoms of a non-metal or metalloid to those atoms.", "Electrons between the atoms, as in an electride, count as an atom's unless the density has a maximum there."], "structure": {"cell": {"a": 5.22, "c": 8.592}, "sites": [["Ca", "1a", 0, 0, 0], ["Mg", "1a", 0, 0, 0.3785], ["Mg", "1b", "1/3", "2/3", 0.4986], ["Mg", "1b", "1/3", "2/3", 0.8661], ["Zn", "1c", "2/3", "1/3", 0.4419], ["Zn", "1c", "2/3", "1/3", 0.9387], ["Zn", "3d", 0.4976, 0.5024, 0.1952], ["Zn", "3d", 0.836, 0.164, 0.6833]], "relaxed_in": "r²SCAN", "starting_structure": "a calculated one from the Alexandria database"}, "values": {"mean_charges_e": {"Ca": 1.28, "Mg": 1.52, "Zn": -0.73}, "charges_of_unlike_sites_e": {"Zn1": -0.79, "Zn2": -0.85, "Zn3": -0.68, "Zn4": -0.72}, "mean_basin_volumes_Å3": {"Ca": 13.3, "Mg": 7.1, "Zn": 21.0}}, "ground_state": {"method": "r²SCAN", "program": "our DFT code", "energy_above_hull_meV_per_atom": 20, "magnetic_order": "none"}, "run_times": {"this_property": ["Our DFT code, r²SCAN single point with Bader charges (12 atoms, 450 k-points): 38 s on 4 vCPUs (AMD EPYC)."]}}